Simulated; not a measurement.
{"formula": "Tl2BiNpS4", "space_group": "P2/m", "property": "relaxed structure and formation energy", "method": {"name": "r²SCAN+rVV10", "program": "dft", "known_error": "On compounds of Pa to Cm in our tests, with or without rVV10, it missed over 50 measured formation enthalpies by 0.07 to 0.08 eV per atom and 147 volumes by 2.2% on average."}, "notes": ["A learned potential took the relaxation's first steps, and DFT finished it. No distortion of lower symmetry was looked for, except any that an order of spins or orbitals brings, so the crystal may be unstable against one.", "In our tests the cohesive energies of Th to Cm missed by up to 1 eV per atom.", "Without spin–orbit coupling, which lowers free atoms of Tl, Pb, Bi and Po, the cohesive energy is too high.", "A label such as Tl1 counts that element's sites, in the structure's order.", "A partly filled 5f shell has several states in r²SCAN, and a calculation can end in one that is up to 0.1 eV per atom above the lowest, with another gap and another ranking of the magnetic orders.", "The moments on neptunium are the spins alone, without the orbital moment, which opposes the spin and is usually as large or larger. The real moments on neptunium, and their order, may be quite different, or they may vanish.", "Neptunium has no stable isotope, so this crystal is radioactive.", "r²SCAN+rVV10 can choose the wrong magnetic order, or give one to a crystal that really has none."], "caution": "Some of these results are doubtful; see the notes after them.", "structure": {"cell": {"a": 7.123, "b": 4.109, "c": 7.76, "beta": 107.85}, "sites": [["Tl", "1a", 0, 0, 0], ["Tl", "1e", 0.5, 0.5, 0], ["Bi", "1f", 0, 0.5, 0.5], ["Np", "1g", 0.5, 0, 0.5], ["S", "2m", 0.2389, 0, 0.7093], ["S", "2n", 0.2672, 0.5, 0.2938]], "relaxed_in": "r²SCAN+rVV10", "before_relaxation": {"source": "a calculated one from the Alexandria database", "space_group": "P2/m", "cell": {"a": 7.135, "b": 4.126, "c": 7.86, "beta": 107.53}, "sites": [["Tl", "1a", 0, 0, 0], ["Tl", "1e", 0.5, 0.5, 0], ["Bi", "1f", 0, 0.5, 0.5], ["Np", "1g", 0.5, 0, 0.5], ["S", "2m", 0.2415, 0, 0.7053], ["S", "2n", 0.2773, 0.5, 0.3019]]}}, "values": {"formation_energy_eV_per_atom": -0.995, "cohesive_energy_eV_per_atom": 4.05, "band_gap_eV": 0.11, "gap_is_direct": false, "least_direct_gap_eV": 0.29, "density_g_per_cm3": 7.55, "volume_Å3_per_atom": 27.03, "magnetic_order": "antiferromagnetic", "kind_of_order_is_decided_in_this_method": true, "net_moment_μB_per_formula_unit": 0.0, "dimensions_of_bonding": 3, "is_polar": false, "nearest_neighbours_Å": {"Np–S": 2.81, "Bi–S": 2.84, "Tl–S": 3.19}, "neighbours": {"Tl1": "6 S (2 at 3.21 and 4 at 3.22 Å) [TlS₆ octahedron, angles 79 to 101°]", "Tl2": "6 S (4 at 3.19 and 2 at 3.20 Å) [TlS₆ octahedron, angles 79 to 101°]", "Bi": "6 S at 2.84 Å [BiS₆ octahedron, angles 86 to 94°]", "Np": "6 S (4 at 2.81 and 2 at 2.82 Å) [NpS₆ octahedron, angles 86 to 94°]", "S1": "1 Np at 2.82 Å, 2 Bi at 2.84 Å and 3 Tl (2 at 3.19 and 1 at 3.21 Å)", "S2": "2 Np at 2.81 Å, 1 Bi at 2.84 Å and 3 Tl (1 at 3.20 and 2 at 3.22 Å)"}}, "notes_on_the_results": {"notes": ["Through its 6 S, Tl1 shares edges with 6 Tl, 4 Bi and 2 Np, and corners with 6 Np. Through its 6 S, Tl2 shares edges with 6 Tl, 2 Bi and 4 Np, and corners with 6 Bi. Through its 6 S, Bi shares edges with 6 Tl, 2 Bi and 4 Np, and corners with 6 Tl. Through its 6 S, Np shares edges with 6 Tl, 4 Bi and 2 Np, and corners with 6 Tl.", "The formation energy is relative to hcp Tl, rhombohedral Bi, α-Np and orthorhombic S₈.", "No energy above the hull was calculated in this method.", "An order of the f orbitals strains the crystal by up to 0.6%, which is averaged out in the structure that is given.", "Its gap is called direct or indirect in the zone of the magnetic cell, which is twice as large as the crystal's primitive cell and folds its bands. r²SCAN puts the filled 5f levels of neptunium too high and the empty ones too low, so the real gap may be much wider than r²SCAN's. The calculation leaves out spin–orbit coupling, which may narrow or close its gap. In our tests on 266 insulators with bismuth, it took 0.45 eV off the gap in the median, and up to 1.7.", "The f electrons can settle in several states here, and a plain start needn't reach the lowest. So after a first relaxation and search of the magnetic orders, the DFT code searched for it, on coarse settings and with no symmetry imposed. The r²SCAN+rVV10 structure and order were then found again, starting from that search's orbitals, which may have less symmetry than the structure that is given. A lower state may still exist, as in a larger cell. Each search of the orbitals was also tried with a negligible U, of 10⁻⁶ eV, which can change where it ends. The crystal isn't compared with competing phases, since their orbitals weren't searched in that way. The ground state wasn't run with spin–orbit coupling, since such a run can't be started from chosen orbitals here."]}, "run_times": {"relaxation_and_ground_state": ["The learned potential PET-OMat, first guess at the structure, which DFT may not use (8 atoms): 9 s on 4 vCPUs (Intel Xeon).", "r²SCAN+rVV10 single point, 17 runs (spin-polarised): from 65 s (8 atoms, 48 k-points) to 11 min (16 atoms, 48 k-points) on 4 vCPUs (Intel Xeon), summing to 73 min.", "r²SCAN+rVV10 single point, 12 runs (spin-polarised, light settings): from 17 s (16 atoms, 84 k-points) to 40 s (16 atoms, 80 k-points) on 16 vCPUs, summing to 5.9 min.", "r²SCAN+rVV10 relaxation, 6 runs (spin-polarised): from 2.2 min (16 atoms, 96 k-points, 2 steps) to 13 min (8 atoms, 420 k-points, 4 steps) on 16 vCPUs (Intel Xeon), summing to 40 min.", "r²SCAN+rVV10 relaxation (8 atoms, 84 k-points, spin-polarised, 7 steps): 7.3 min on 4 vCPUs (Intel Xeon).", "r²SCAN+rVV10 search for the lowest filling of the orbitals, 6 runs (spin-polarised, light settings): from 24 s (8 atoms, 12 k-points) to 3.1 min (16 atoms, 6 k-points) on 4 vCPUs (Intel Xeon), summing to 9.2 min.", "r²SCAN+rVV10 single point with band energies, 2 runs (16 atoms, 210 k-points, spin-polarised): 7.5 min (bands at 160 k-points) and 7.8 min (bands at 44 k-points) on 16 vCPUs (Intel Xeon).", "Together these used 22 vCPU-hours."]}}